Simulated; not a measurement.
{"formula": "ScV2Pd9", "space_group": "P4/mmm", "property": "orbital make-up of the electronic states", "method": {"name": "r²SCAN, with Löwdin's projections of the states", "program": "our DFT code", "known_error": "In our tests on 61 crystals, our DFT code and VASP agreed within 0.05 eV on a centre and 1 point on a share nine times in ten, but another choice of orbitals often changes a share by 10 to 60% of itself, and typically moves a centre by 0.1 eV, or by 0.3 for an early metal's d and 0.7 for a metal's p."}, "notes": ["Our DFT code projects the states on free atoms' orbitals, made orthogonal by Löwdin's method, and our own script averages over energy, so counts and shares are approximate.", "A shell's centre is the mean energy of the middle 80% of its filled states, over all its element's atoms, and its marks are the means around their 10% and 90% points. Its count includes its share of the bonds, so a formally empty shell has one too.", "Energies are from the Fermi level, and states are counted down to −12 eV, or −17 for Sc 3d and V 3d. A shell may have gaps between its marks, so its centre is a mean and needn't be a level. Weight in a distant band can pull a mark far out, and the centre too.", "Densities of states are of both spins, and are converged to about 5%, except beside narrow peaks and in dips. Those at the Fermi level are averaged over about 0.1 eV, so beside a steep edge they take in its tail.", "The rest of the states lies in shells that aren't named, such as most elements' outer s, or in no orbital, as between the atoms. Most metals' empty p shells aren't projected on, so their neighbours' counts and shares take in part of that weight.", "The d shell of Sc is wide enough to take in part of the neighbours' states, so its weight in the filled states and at the Fermi level can be too high.", "The remaining notes are on the crystal's structure and ground state.", "r²SCAN can give a metal moments that are too large, or that the real one lacks, and can choose the wrong order."], "structure": {"cell": {"a": 3.897, "c": 11.811}, "sites": [["Sc", "1a", 0, 0, 0], ["V", "2g", 0, 0, 0.3332], ["Pd", "1c", 0.5, 0.5, 0], ["Pd", "2e", 0, 0.5, 0.5], ["Pd", "2h", 0.5, 0.5, 0.3364], ["Pd", "4i", 0, 0.5, 0.1736]], "relaxed_in": "r²SCAN", "starting_structure": "a calculated one from the Alexandria database"}, "values": {"filled_shells": {"Sc 3d": {"electrons_per_atom": 1.7, "centre_eV": -2.81, "lower_mark_eV": -4.9, "upper_mark_eV": -0.7}, "V 3d": {"electrons_per_atom": 3.6, "centre_eV": -2.05, "lower_mark_eV": -4.7, "upper_mark_eV": -0.2}, "Pd 4d": {"electrons_per_atom": 9.3, "centre_eV": -3.05, "lower_mark_eV": -4.9, "upper_mark_eV": -1.0}}, "states_at_the_fermi_level_per_eV_per_atom": 0.52, "mean_states_per_eV_per_atom_in_ranges_from_the_fermi_level": {"−1.5 to 0 eV": 1.0, "−0.3 to 0 eV": 0.81, "0 to 0.3 eV": 0.69, "0 to 1.5 eV": 0.62}, "shares_at_the_fermi_level_percent": {"V 3d": 42, "Pd 4d": 39, "Sc 3d": 3, "the rest": 16}, "states_at_the_fermi_level_per_eV_per_atom_of_its_element": {"Sc 3d": 0.2, "V 3d": 1.33, "Pd 4d": 0.27}}, "ground_state": {"method": "r²SCAN", "program": "our DFT code", "energy_above_hull_meV_per_atom": 2, "magnetic_order": "antiferromagnetic"}, "notes_on_the_results": {"notes": ["Within 1.5 eV of the Fermi level the density of states, per eV and atom and averaged over about 0.1 eV, is highest (1.20) at the lower end of that range. Within 1.5 eV of the Fermi level it is lowest (0.45) at +1.10 eV."]}, "run_times": {"this_property": ["Our DFT code, r²SCAN single point with density of states (24 atoms, 7×7×7 k-mesh, 12×12×12 k-mesh for the density of states, spin-polarised): 4.3 min on 16 vCPUs (AMD EPYC)."]}}